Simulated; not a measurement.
{"formula": "InSe", "space_group": "R3m", "property": "a dopant's or impurity's charge states, levels and formation energy", "of": {"defect": "interstitial P"}, "series": ["Guests between the atoms in InSe (R3m)", "P between the atoms in different crystals"], "results": {"r²SCAN+rVV10": {"method": {"name": "r²SCAN+rVV10 supercell at one k-point, searched from several starting structures in PBEsol, with more supplied afterwards, corrected for its size, and set against HSE06's band edges, with the energies of the states that are stable or nearly so from a larger supercell of 128 atoms at four k-points", "program": "VASP 6.6.1 for the supercells and the alignment of the band edges, and our DFT code for the host's permittivities, gap in HSE06 and competing phases, with our own scripts for the search, the relaxations and the size correction", "known_error": "As it's run here, against 10 measured levels of interstitials (all in Si or Ge), this method was 0.08 eV off on average, or 7% of the gap (18% at worst), where guessing mid-gap is 27% off. Any that it didn't find in the gap (2) count as at its edge. That passed our mark. The tests of the method as it's run here weren't blind: the calculation, and our rules for which values count, were refined after results on those cases had been seen, though nothing was fitted to them. Formation energies were checked only for 8 interstitial 3d metals in Si, and were 0.43 eV (16%) from measured ones on average, and mostly too low.", "formation_energies": "They are VASP's, all lowered by 0.02 eV, which is our DFT code's difference from it on single points at a charge of −1, each with its own elements. That is because VASP's PAW files here are lighter."}, "values": {"host_band_gap_in_HSE06_eV": 1.16, "stable_charges": [1, -1], "transition_levels": [{"charges": "+1/-1", "above_valence_band_eV": 0.31, "below_conduction_band_eV": 0.85}], "formation_energy_with_fermi_level_at_valence_band_top_eV": {"+1": 1.28, "-1": 1.89}, "formation_energy_with_fermi_level_in_mid_gap_eV": 1.31, "growth_for_these_energies": {"favours_the_defect": "most", "chemical_potentials_from_elements_at_0_K_eV": {"P": -0.16}, "in_equilibrium_with": ["solid InP from the Materials Project", "solid In₂Se₃ (structure from our own calculations)"]}}, "bader_charges": {"method": "Bader's partition of r²SCAN+rVV10's density in our DFT code, on VASP's structures and spins, in units of e. They are usually much smaller than formal charges.", "by_the_cell's_charge": {"+1": {"guest": -0.51, "nearest_neighbours": [{"element": "In", "count": 3, "mean_charge": 0.89, "in_the_perfect_crystal": 0.77}, {"element": "Se", "count": 1, "mean_charge": -0.65, "in_the_perfect_crystal": -0.77}]}, "−1": {"guest": -0.95, "nearest_neighbours": [{"element": "In", "count": 4, "mean_charge": 0.84, "in_the_perfect_crystal": 0.77}]}}}, "second_code": {"method": "Our DFT code repeated the stable states in r²SCAN+rVV10 as single points on VASP's structures and spins, with its own PAW files and its own energies of the elements. It then searched each for a lower electronic state, with the spin free and the atoms held. The structures, the band edges, any change in a larger supercell and any hydrogen-like estimate are taken from the first calculation, so those aren't checked.", "levels_above_valence_band": {"(+1/−1)": {"VASP_eV": 0.31, "dft_eV": 0.32, "difference_as_percent_of_the_gap": 1.0}}, "formation_energy_from_the_elements_in_mid_gap": {"VASP_eV": 1.18, "dft_eV": 1.16, "difference_as_percent": -1.8}, "search_by_charge": {"+1": "It found no state more than 0.05 eV lower.", "−1": "It found no state more than 0.05 eV lower."}}}, "HSE06": {"method": {"name": "HSE06 supercell at one k-point, with the atoms relaxed from where r²SCAN+rVV10 left them after a search in PBEsol, and from the structures that were supplied afterwards, and corrected for its size, with r²SCAN+rVV10's changes of energy in a larger supercell of 128 atoms at four k-points", "program": "Our DFT code, after the semilocal runs in VASP 6.6.1, with our own scripts for the search, the relaxations and the size correction", "known_error": "As it's run here, against 9 measured levels of interstitials (all in Si or Ge), this method was 0.13 eV off on average, or 12% of the gap (28% at worst), where guessing mid-gap is 26% off. Any that it didn't find in the gap (2) count as at its edge. That missed our pass mark, since it lacked over a fifth of the levels. It gave no value for 1 more. The tests of the method as it's run here weren't blind: the calculation, and our rules for which values count, were refined after results on those cases had been seen, though nothing was fitted to them."}, "values": {"host_band_gap_eV": 1.15, "stable_charges": [1, -1], "transition_levels": [{"charges": "+1/-1", "above_valence_band_eV": 0.4, "below_conduction_band_eV": 0.75}]}}, "DD-RSH-CAM": {"method": {"name": "DD-RSH-CAM supercell at one k-point, with the atoms relaxed from where r²SCAN+rVV10 left them after a search in PBEsol, and from the structures that were supplied afterwards, and corrected for its size, with r²SCAN+rVV10's changes of energy in a larger supercell of 128 atoms at four k-points", "program": "Our DFT code, after the semilocal runs in VASP 6.6.1, with our own scripts for the search, the relaxations and the size correction", "known_error": "As it's run here, against 9 measured levels of interstitials (all in Si or Ge), this method was 0.23 eV off on average, or 20% of the gap (54% at worst), and mostly too high, where guessing mid-gap is 26% off. Any that it didn't find in the gap (2) count as at its edge. That missed our pass mark, since it lacked over a fifth of the levels. It gave no value for 1 more. The tests of the method as it's run here weren't blind: the calculation, and our rules for which values count, were refined after results on those cases had been seen, though nothing was fitted to them."}, "values": {"host_band_gap_eV": 1.45, "stable_charges": [1, -1], "transition_levels": [{"charges": "+1/-1", "above_valence_band_eV": 0.51, "below_conduction_band_eV": 0.94}]}}}, "agreement": "The functionals r²SCAN+rVV10, HSE06 and DD-RSH-CAM agree that this defect can turn positive (a donor level) or negative (an acceptor level), and that it is stable at a charge of +1 and −1. A level counts here however deep it is, and needn't dope the crystal. The one level that can be compared is (+1/−1): r²SCAN+rVV10, HSE06 and DD-RSH-CAM put it 27%, 35% and 35% of the way up their gaps, and differ by 8% of the gap. These results aren't independent: they share the structures that were supplied, the hybrids otherwise start from r²SCAN+rVV10's structures and spins, or from each other's, and try no other charge, and r²SCAN+rVV10 takes HSE06's band edges.", "formation_energy_from_the_elements_in_mid_gap": {"about": "The guest comes from its element at 0 K, and any atom that it replaces returns to its own, so no compound limits their chemical potentials. The Fermi level is in the middle of HSE06's gap, and each method has its own lowest charge there. The elements have r²SCAN's structures and magnetic orders in each method, but for weak moments and moves worth under 0.05 eV, and any change that r²SCAN found in a larger supercell is added in each. Unless it's noted otherwise, the r²SCAN and rev-vdW-DF2 values are VASP's, shifted by our DFT code's difference from it on single points in r²SCAN. The HSE06 value comes from the same code and supercells as its levels, with no dispersion forces. The rev-vdW-DF2 value comes from single points in VASP on r²SCAN's structures and spins, at each charge within 0.5 eV of the lowest in r²SCAN. HSE06's and rev-vdW-DF2's formation energies haven't been checked against measurements.", "r²SCAN+rVV10": {"program": "VASP, shifted towards our DFT code", "charge": -1, "energy_eV": 1.16}, "HSE06": {"program": "our DFT code", "charge": -1, "energy_eV": 1.4, "by_charge_with_fermi_level_at_valence_band_top_eV": {"+1": 1.19, "−1": 1.98}}, "rev-vdW-DF2": {"program": "VASP, shifted towards our DFT code", "charge": -1, "energy_eV": 1.24}, "agreement": {"on_the_sign": "they agree", "spread_eV": 0.24, "spread_as_percent_of_the_mean_size": 19}}, "explaining_quantities": {"about": "These are for the first supercell, and the charges that came out stable, except those whose energy is only an estimate. Each functional relaxes from the last one's structure, and stops once it's predicted to gain under 8 meV more (16 in r²SCAN, after its first step), so distances may be a few hundredths of an Å off its own minimum, or still the last one's. One k-point can split bonds that should be equal, by as much as 6% for a soft centre in a narrow gap, and so a splitting of that size doesn't show a real distortion. A guest's move off its site may be false too. Orbitals are Kohn–Sham ones at the supercell's one k-point, which misses the band edges, and count from that functional's own valence-band top with no correction for the cell's charge, so they aren't transition levels. The nearest atoms needn't all be bonded.", "host_band_edges_on_r²SCAN+rVV10's_structure_with_the_mean_potentials_aligned": {"r²SCAN+rVV10": {"valence_band_top_eV": 0.0, "conduction_band_bottom_eV": 0.79}, "HSE06": {"valence_band_top_eV": -0.2, "conduction_band_bottom_eV": 0.96}}, "host_static_permittivity_in_r²SCAN_principal_values": [7.6, 10.7, 10.7], "r²SCAN+rVV10": {"moments_and_shares": "within VASP's atomic spheres", "by_charge": {"+1": {"no_atom_moved_in_this_functional": true, "nearest_atoms_Å": {"Se": [2.3], "In": [2.54, 2.58, 2.61]}, "largest_move_of_a_host_atom_Å": 3.08, "the_cell's_moment_μB": 0, "highest_filled_orbital": {"eV": -0.19, "percent_on_the_guest": 1}, "lowest_empty_orbital": {"eV": 1.33, "percent_on_the_guest": 4}}, "-1": {"no_atom_moved_in_this_functional": true, "nearest_atoms_Å": {"In": [2.54, 2.54, 2.55, 2.68]}, "largest_move_of_a_host_atom_Å": 3.76, "the_cell's_moment_μB": 0, "highest_filled_orbital": {"eV": -0.15, "percent_on_the_guest": 2}, "lowest_empty_orbital": {"eV": 1.56, "percent_on_the_guest": 3}}}}, "HSE06": {"moments_and_shares": "Hirshfeld's and Voronoi's, in our DFT code", "by_charge": {"+1": {"nearest_atoms_Å": {"Se": [2.3], "In": [2.54, 2.58, 2.61]}, "largest_move_of_a_host_atom_Å": 3.08, "the_cell's_moment_μB": 0, "highest_filled_orbital": {"eV": -0.2, "percent_on_the_guest": 1}, "lowest_empty_orbital": {"eV": 1.73, "percent_on_the_guest": 5}}, "-1": {"nearest_atoms_Å": {"In": [2.54, 2.54, 2.55, 2.68]}, "largest_move_of_a_host_atom_Å": 3.78, "the_cell's_moment_μB": 0, "highest_filled_orbital": {"eV": -0.16, "percent_on_the_guest": 3}, "lowest_empty_orbital": {"eV": 1.97, "percent_on_the_guest": 3}}}}, "DD-RSH-CAM": {"moments_and_shares": "Hirshfeld's and Voronoi's, in our DFT code", "by_charge": {"+1": {"nearest_atoms_Å": {"Se": [2.29], "In": [2.54, 2.58, 2.61]}, "largest_move_of_a_host_atom_Å": 3.08, "the_cell's_moment_μB": 0, "highest_filled_orbital": {"eV": -0.23, "percent_on_the_guest": 1}, "lowest_empty_orbital": {"eV": 2.01, "percent_on_the_guest": 5}}, "-1": {"nearest_atoms_Å": {"In": [2.54, 2.55, 2.55, 2.67]}, "largest_move_of_a_host_atom_Å": 3.77, "the_cell's_moment_μB": 0, "highest_filled_orbital": {"eV": -0.19, "percent_on_the_guest": 3}, "lowest_empty_orbital": {"eV": 2.25, "percent_on_the_guest": 3}}}}}, "structure": {"host": {"relaxed_in": "r²SCAN+rVV10", "relaxed_by": "our DFT code", "cell": {"a": 4.019, "c": 25.252}, "sites": [["In", "3a", 0, 0, 0], ["In", "3a", 0, 0, 0.1103], ["Se", "3a", 0, 0, 0.2832], ["Se", "3a", 0, 0, 0.4938]], "starting_structure": "a calculated one from the Materials Project"}, "defect_in_r²SCAN+rVV10": {"supercell_vectors_Å": [[-8.038, 2.32, -8.417], [-2.01, -8.122, -8.417], [-10.048, 1.16, 8.417]], "the_16_nearest_atoms_from_the_guest_by_charge_Å": {"+1": [["Se", 1.12, 1.35, -1.5], ["In", 1.83, 1.07, 1.41], ["In", -2.32, 1.01, -0.52], ["In", -0.16, -2.52, -0.67], ["Se", -2.25, 3.29, 0.79], ["Se", 1.74, -3.61, 0.8], ["In", -2.32, 0.96, -3.31], ["Se", 4.03, -0.26, 1.06], ["Se", -2.18, -3.51, 0.74], ["Se", 1.77, 3.69, 1.2], ["In", -0.3, -2.6, -3.43], ["Se", -4.26, -0.15, 0.82], ["In", 1.59, 0.85, -4.0], ["In", -0.2, 4.4, -0.47], ["In", 3.71, -2.4, -0.48], ["Se", 1.73, 0.98, 4.11]], "-1": [["In", -0.01, -2.24, 1.19], ["In", -1.96, 1.13, 1.17], ["In", 1.95, 1.14, 1.18], ["In", -0.01, -0.09, -2.68], ["Se", 2.36, -1.35, -2.62], ["Se", -2.39, -1.33, -2.64], ["Se", -0.01, 2.55, -2.83], ["Se", -2.08, 3.48, -0.03], ["Se", 4.08, -0.01, 0.07], ["Se", 2.02, -3.54, 0.1], ["Se", -2.01, -3.56, 0.05], ["Se", 2.02, 3.55, 0.08], ["Se", -4.1, 0.01, 0.09], ["In", -1.98, 1.19, 3.95], ["In", -0.01, -2.28, 3.97], ["In", 2.01, 1.2, 3.97]]}}}, "notes": {"on all the methods": ["Charges from +1 to −3 were calculated, in a supercell of 48 atoms whose images lie 11.9 Å apart. There, at one mean-value k-point, away from Γ, VASP relaxed 83 defect structures with PBEsol, and then, with r²SCAN+rVV10, the best at each charge that the defect held. A relaxation stops, often at its first step in the second functional, once it is predicted to gain under 4 meV more in the first or 8 meV in the second (16 after its first step), and that gain is counted. One that runs out of steps may have up to 50 meV left. The size correction (after Kumagai and Oba) uses a static permittivity of 7.6 to 10.7 by axis. Of the structures in PBEsol, 36 began from random places, at charges of +1, 0 and −1. Where PBEsol left other forms near the best there, the lowest few were relaxed in r²SCAN+rVV10 too. Last, six in PBEsol began from the best structure of a nearby charge. That stage, with its finds carried to nearby charges, lowered the first supercell's own state by 0.19 eV at −1. Since the first supercell's size can decide between close structures, three more of them, at charges of 0 and −1, were relaxed in r²SCAN+rVV10 in a larger one too. No clearly lower state came of that. After all that, two more structures were supplied, since other runs of ours suggested a lower state or a further stable charge. At −1 there was one that we had reached by relaxations, at this charge or others, from a starting structure with the guest in a host atom's place and that atom beside it. At +1 there was one that we had reached by relaxations, at this charge or others, from a structure that our searches by DFT had found for another guest in this crystal. Each was relaxed in r²SCAN+rVV10 in the first supercell and, if it was sound there, in the larger one, which decides. That lowered r²SCAN+rVV10's own state by 0.56 eV at +1 and 0.90 eV at −1. Each form that we had reached so was also tried in PBEsol at any nearby charge where it seemed promising, and only the best were supplied.", "But for what was supplied, only its likeliest places and some random ones were calculated, so a lower one may have been missed.", "A guest that takes a host atom's site, and leaves that atom between the others, can count as this defect too, but the search often misses such forms. The values aren't compared with those of the two as separate defects, which may cost less.", "At a charge of −1 it has in effect taken one Se's site in the first supercell, so the atom without a site is the host's.", "Only the nearest neighbours are listed, so longer bonds may be left out.", "Every value leaves out spin–orbit coupling, which in r²SCAN+rVV10 narrows the host's gap by 0.02 eV (3%).", "The host was relaxed with its symmetry kept. On a coarser k-mesh that both codes took, VASP's gap with the supercell's PAW files differs from our DFT code's in HSE06 by −0.017 eV (−1.5%), and in DD-RSH-CAM by −0.008 eV (−0.5%).", "DD-RSH-CAM's share of exact exchange comes from the electronic permittivity in r²SCAN, and wasn't made self-consistent. Fitted to the screening in the random-phase approximation on r²SCAN's bands, its inverse range is 1.18 Å⁻¹.", "The search can still miss a lower structure. In 91 settled defects of a random sample, twelve further random starting structures at each charge that they held lowered the least energy at some Fermi level by over 0.1 eV in 11, in r²SCAN's first supercell. The median of those falls was 0.4 eV (17% of the gap), and the largest 1.9 eV. Counting unstable charges too, 27 of 424 states fell by over 0.1 eV. This record's values include no such further random structures.", "At a charge of −1, the stage with random starts replaced the search's earlier state, for a gain of under 0.5 eV. That earlier state may not have gone on to any larger supercell or hybrid, where it could be the lower. ", "To scale any error here, 0.1 eV is 8.7% of this crystal's gap in HSE06. The tests and other runs of ours that the methods' notes cite mostly used earlier builds of the programs."], "on r²SCAN+rVV10": ["Aligned by the mean electrostatic potential, HSE06's valence-band top lies 0.20 eV below r²SCAN+rVV10's, and its conduction-band bottom 0.17 eV above r²SCAN+rVV10's, whose gap is 0.79 eV with the supercell's settings. Unless it is said below, a deep level stays put while those edges move, so its depth changes by that edge's shift.", "With r²SCAN+rVV10, VASP also relaxed the states that are stable or nearly so in a larger supercell, of 128 atoms whose images lie 16.1 Å apart, and corrected them likewise. That changed their energies by +0.01 eV at +1, 0.00 eV at 0 and +0.05 eV at −1. In that cell they and the perfect crystal were last relaxed with four k-points in place of one, which by itself changed their energies by up to 0.02 eV. The results include those changes, while the structures are the first cell's. Any other charge takes the change of the nearest one that was repeated. Counting from the valence-band top, the first cell alone gave (+1/−1) at 0.29 eV.", "The level (+1/−1) takes more than one electron at once (negative U), and there the charge 0 lies 0.27 eV higher by a hydrogen-like estimate.", "At a charge of −1, it has 4 In at 2.54 to 2.68 Å, and 2 Se atoms have moved 3.0 to 3.8 Å off their sites. At a charge of +1, it has 1 Se at 2.30 Å and 3 In at 2.54 to 2.61 Å, and one Se atom has moved 3.1 Å off its site.", "From its element at 0 K, whatever else that would form, it costs 0.16 eV less.", "With the Fermi level at the valence-band top, the formation energy is 5.22 eV at a charge of −2 and 7.02 eV at −3. By these runs those charges are never stable, and in a larger cell the defect may not keep them.", "The chemical potentials rest on energies at 0 K in r²SCAN+rVV10, by our DFT code, of the elements, the host and any competing phases, each relaxed within its symmetry and searched for lower magnetic states in small cells. Those phases were picked from lists of known and predicted crystals by earlier calculations and learned potentials' estimates, so one may have been missed. Unmeasured cells that seem to be only the host with a little of the guest weren't counted."], "on HSE06": ["Our DFT code then relaxed the perfect cell and seven of the defect's structures in HSE06, on the same lattice but without dispersion forces. The perfect cell's atoms moved by up to 0.02 Å, which gained 0.04 eV, and the defect's structures were given the same moves beforehand. The valence-band top and the gap of 1.15 eV are HSE06's by our DFT code for the crystal's own cell, whose atoms were relaxed likewise, but on a k-mesh and with its symmetry kept. That narrowed the gap by 0.01 eV.", "At each structure's end our DFT code searched for a lower electronic state, with the net spin free. The atoms were held in that search, so it can miss a state that is lower only once they have moved. For the states that count it found none more than 0.03 eV lower.", "Last, this hybrid relaxed the defect straight from each supplied structure. At +1 and −1 that gave the state that counts, whose gain on relaxing is from there.", "With r²SCAN+rVV10, VASP also relaxed the states that are stable or nearly so in a larger supercell, of 128 atoms whose images lie 16.1 Å apart, and corrected them likewise. That changed their energies by +0.01 eV at +1, 0.00 eV at 0 and +0.05 eV at −1. In that cell they and the perfect crystal were last relaxed with four k-points in place of one, which by itself changed their energies by up to 0.02 eV. HSE06 wasn't run in that cell, and its energies at those charges are given the same changes. Any other charge takes the change of the nearest one that was repeated.", "As the Fermi level rises through the gap, the defect's charge goes from +1 to −1. (+1/−1) lies 0.40 eV above the valence-band top and 0.75 eV below the conduction-band bottom. It takes more than one electron at once (negative U), and there the charge 0 lies 0.36 eV higher by a hydrogen-like estimate.", "Counting from the valence-band top, the study from r²SCAN+rVV10's energies, in HSE06's gap of 1.16 eV on r²SCAN's structure, has (+1/−1) at 0.31 eV.", "At a charge of −1, it has 4 In at 2.54 to 2.68 Å, and 2 Se atoms have moved 2.9 to 3.8 Å off their sites. At a charge of +1, it has 1 Se at 2.30 Å and 3 In at 2.54 to 2.61 Å, and one Se atom has moved 3.1 Å off its site.", "The defect's own relaxation in HSE06 gained 0.02 eV at +1, 0.02 eV at 0, 0.01 eV at −1, 0.01 eV at −2 and 0.02 eV at −3."], "on DD-RSH-CAM": ["Our DFT code then relaxed the perfect cell and seven of the defect's structures in DD-RSH-CAM, on the same lattice but without dispersion forces. The perfect cell's atoms moved by up to 0.01 Å, which gained 0.04 eV, and the defect's structures were given the same moves beforehand. The valence-band top and the gap of 1.45 eV are DD-RSH-CAM's by our DFT code for the crystal's own cell, whose atoms were relaxed likewise, but on a k-mesh and with its symmetry kept. That narrowed the gap by 0.03 eV. DD-RSH-CAM's share of exact exchange falls from 100% at short range to 14% at long range, which is the inverse of the crystal's electronic permittivity, and is half way between at 0.4 Å.", "At each structure's end our DFT code searched for a lower electronic state, with the net spin free. The atoms were held in that search, so it can miss a state that is lower only once they have moved. For the states that count it found none more than 0.03 eV lower.", "Last, this hybrid relaxed the defect straight from each supplied structure. At +1 and −1 that gave the state that counts, whose gain on relaxing is from there.", "With r²SCAN+rVV10, VASP also relaxed the states that are stable or nearly so in a larger supercell, of 128 atoms whose images lie 16.1 Å apart, and corrected them likewise. That changed their energies by +0.01 eV at +1, 0.00 eV at 0 and +0.05 eV at −1. In that cell they and the perfect crystal were last relaxed with four k-points in place of one, which by itself changed their energies by up to 0.02 eV. DD-RSH-CAM wasn't run in that cell, and its energies at those charges are given the same changes. Any other charge takes the change of the nearest one that was repeated.", "As the Fermi level rises through the gap, the defect's charge goes from +1 to −1. (+1/−1) lies 0.51 eV above the valence-band top and 0.94 eV below the conduction-band bottom. It takes more than one electron at once (negative U), and there the charge 0 lies 0.47 eV higher by a hydrogen-like estimate.", "Counting from the valence-band top, the study from r²SCAN+rVV10's energies, in HSE06's gap of 1.2 eV, has (+1/−1) at 0.31 eV. That puts (+1/−1) 0.85 eV below HSE06's conduction-band bottom.", "At a charge of −1, it has 4 In at 2.54 to 2.67 Å, and 2 Se atoms have moved 3.0 to 3.8 Å off their sites. At a charge of +1, it has 1 Se at 2.29 Å and 3 In at 2.54 to 2.61 Å, and one Se atom has moved 3.1 Å off its site.", "The defect's own relaxation in DD-RSH-CAM gained 0.01 eV at +1, 0.02 eV at 0, 0.01 eV at −1, 0.01 eV at −2 and 0.02 eV at −3."]}, "run_times": ["HSE06 single point, with a search for lower states, in our DFT code (48 atoms): 154 s on 8 vCPUs (AMD EPYC).", "HSE06 relaxation, with a search for lower states, in our DFT code, 6 runs (48 to 49 atoms): 122 to 713 s each on 8 vCPUs (AMD EPYC, Intel Xeon).", "HSE06 band edges of the host in our DFT code (4 atoms): 7 s on 16 vCPUs (AMD EPYC).", "HSE06 relaxation of the host's own cell in our DFT code (4 atoms): 19 s on 8 vCPUs (Intel Xeon).", "HSE06 band edges of the host in our DFT code (4 atoms): 14 s on 8 vCPUs (Intel Xeon).", "DD-RSH-CAM single point, with a search for lower states, in our DFT code (48 atoms): 212 s on 8 vCPUs (AMD EPYC).", "DD-RSH-CAM relaxation, with a search for lower states, in our DFT code, 6 runs (48 to 49 atoms): 170 to 1,488 s each on 8 vCPUs (AMD EPYC, Intel Xeon).", "DD-RSH-CAM band edges of the host in our DFT code (4 atoms): 10 s on 16 vCPUs (AMD EPYC).", "DD-RSH-CAM relaxation of the host's own cell in our DFT code (4 atoms): 23 s on 8 vCPUs (Intel Xeon).", "DD-RSH-CAM band edges of the host in our DFT code (4 atoms): 13 s on 8 vCPUs (AMD EPYC).", "HSE06 relaxation, with a search for lower states, in our DFT code, 2 runs (49 atoms): 13 to 14 s each on one H100.", "DD-RSH-CAM relaxation, with a search for lower states, in our DFT code, 2 runs (49 atoms): 27 to 52 s each on one H100.", "HSE06 single point of a reference in our DFT code (4 atoms): 9 s on 8 vCPUs (AMD EPYC).", "r²SCAN+rVV10 single point, with a search for lower states, in our DFT code, 3 runs (48 to 49 atoms): 53 to 74 s each on 8 vCPUs (AMD EPYC, AMD EPYC 9755, Intel Xeon).", "r²SCAN+rVV10 single point of a reference in our DFT code (4 atoms): 10 s on 8 vCPUs (Intel Xeon)."]}